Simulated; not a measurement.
{"formula": "Cr2Se3", "space_group": "R-3m", "property": "effective masses", "method": {"name": "r²SCAN+rVV10 without spin–orbit coupling or phonons, as the bare bands' conductivity masses, averaged over each edge's carriers at 300 K", "program": "The DFT code and BoltzTraP2 26.3.1", "known_error": "Our tests don't cover masses that fail their checks, or that are from a gap under 0.1 eV."}, "notes": ["The remaining notes are on the crystal's structure and ground state.", "r²SCAN+rVV10 can choose the wrong magnetic order, or give one to a crystal that really has none."], "caution": "Some of these results are doubtful; see the notes after them.", "structure": {"cell": {"a": 3.602, "c": 27.046}, "sites": [["Cr", "6c", 0, 0, 0.3938], ["Se", "3a", 0, 0, 0], ["Se", "6c", 0, 0, 0.2236]], "relaxed_in": "r²SCAN+rVV10", "starting_structure": "a calculated one from the Alexandria database"}, "values": {"electron_mass_mₑ": null, "hole_mass_mₑ": null}, "ground_state": {"method": "r²SCAN+rVV10", "program": "dft", "energy_above_hull_meV_per_atom": 65, "magnetic_order": "ferromagnetic", "kind_of_order_is_decided_in_this_method": false}, "notes_on_the_results": {"notes": ["Carrier masses, by BoltzTraP2 on the DFT code's bands in r²SCAN+rVV10 without spin–orbit coupling, whose gap is 0.10 eV. They are averaged over the carriers in all of a band edge's valleys at 300 K, with one relaxation time. Below, k is in the reciprocal axes of the conventional cell. The figures in these notes are only a guide, and aren't given as values.", "Electrons, whose edge lies at a point near k = (0.2, 0.2, 0): 1.22 mₑ in the ab plane and 0.96 along c, with a harmonic mean of 1.12. Their density-of-states mass, that of one band with both spins which would hold as many carriers as all their valleys do, is 3.02 mₑ. At the edge's own wavevector, the next band of its spin lies 0.56 eV higher. Among the states within 0.1 eV of the edge, that vertical distance falls to zero. The other spin's edge lies about 0.61 eV higher.", "Holes, whose edge lies at Γ: 0.80 mₑ in the ab plane and 0.33 along c, with a harmonic mean of 0.54. Their density-of-states mass, that of one band with both spins which would hold as many carriers as all their valleys do, is 0.36 mₑ. At the edge's own wavevector, the next band of its spin lies 0.63 eV lower. Among the states within 0.1 eV of the edge, that vertical distance falls to about 0.52 eV. The other spin's edge lies about 0.65 eV lower.", "With a gap under 0.1 eV the masses are unsure, since a slight error in the levels could close it, or change a light mass greatly.", "The remaining notes are on the crystal's structure and ground state.", "The crystal lies 65 meV per atom above another structure of this formula, a measured one (COD 1527062) in space group R-3.", "The magnetic order is undecided, since the lowest states are too close to rank with confidence.", "The gap depends on the order: in r²SCAN+rVV10 and on the same k-points, another state, with opposed spins and no net moment, has a gap of 0.55 eV.", "Calculated moments can open a gap as narrow as this crystal's in one that is really a metal, as r²SCAN's do in TaSe₂, though a real gap may also be wider."]}, "run_times": {"this_property": ["r²SCAN+rVV10 single point with band energies, 2 runs (5 atoms, 400 k-points, spin-polarised): 21 s (bands at 1 k-point) and 25 s (bands at 72 k-points) on 4 vCPUs (Intel Xeon).", "r²SCAN+rVV10 single point with band energies, 4 runs (5 atoms, 400 k-points, spin-polarised): from 15 s (bands at 320 k-points) to 16 s (bands at 261 k-points) on 16 vCPUs (Intel Xeon), summing to 62 s.", "BoltzTraP2, band interpolation and Boltzmann transport (5 atoms, 3 bands, 598 irreducible k-points): 9 s on 4 vCPUs (Intel Xeon).", "Together these used 20 vCPU-minutes."]}}